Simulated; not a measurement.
{"formula": "CsRbAgBi", "space_group": "Ama2", "property": "relaxed structure and formation energy", "method": {"name": "r²SCAN+rVV10", "program": "our DFT code"}, "notes": ["A learned potential took the relaxation's first steps, and DFT finished it. No distortion of lower symmetry was looked for, except any that an order of spins or orbitals brings, so the crystal may be unstable against one.", "The values with spin–orbit coupling rest on a further run, with no atom moved. All the others leave it out. In our tests on six compounds, our DFT code and VASP differed by 0.01 eV per atom on average in the coupling's effect on the formation energy.", "The hull is built from a list of measured and predicted phases of these elements, in the same method. Most of those were relaxed by a learned potential and then loosely by DFT, which in a few left the potential's cell as it was.", "In our tests the cohesive energies of 22 transition metals missed by 0.4 eV per atom on average, and a compound carries its elements' errors in proportion.", "Without spin–orbit coupling, which lowers free atoms of Tl, Pb, Bi and Po, the cohesive energy is too high.", "The formation energy is relative to bcc Cs, bcc Rb, fcc Ag and rhombohedral Bi.", "The gap in r²SCAN+rVV10 is typically 20 to 30% too narrow, by our tests.", "With spin–orbit coupling a gap in r²SCAN+rVV10 is usually too narrow, so it needn't be nearer the real one than the gap without."], "structure": {"cell": {"a": 6.735, "b": 8.498, "c": 11.374}, "sites": [["Cs", "4b", 0.25, 0.1574, 0], ["Rb", "4b", 0.25, 0.1587, 0.3379], ["Ag", "4a", 0, 0, 0.6764], ["Bi", "4b", 0.25, 0.2582, 0.6675]], "relaxed_in": "r²SCAN+rVV10", "before_relaxation": {"source": "a calculated one from the Open Quantum Materials Database", "space_group": "Ama2", "cell": {"a": 6.815, "b": 8.684, "c": 11.468}, "sites": [["Cs", "4b", 0.25, 0.1519, 0], ["Rb", "4b", 0.25, 0.1528, 0.3434], ["Ag", "4a", 0, 0, 0.6756], ["Bi", "4b", 0.25, 0.2583, 0.6695]]}}, "values": {"formation_energy_eV_per_atom": -0.401, "energy_above_hull_meV_per_atom": 10, "cohesive_energy_eV_per_atom": 2.23, "band_gap_eV": 1.17, "gap_is_direct": false, "least_direct_gap_eV": 1.19, "density_g_per_cm3": 5.46, "volume_Å3_per_atom": 40.69, "magnetic_order": "none", "formation_energy_with_spin_orbit_eV_per_atom": -0.39, "band_gap_with_spin_orbit_eV": 0.9, "least_direct_gap_with_spin_orbit_eV": 1.13, "dimensions_of_bonding": 3, "is_polar": true, "nearest_neighbours_Å": {"Ag–Bi": 2.77, "Rb–Ag": 3.82, "Cs–Rb": 3.84}, "neighbours": {"Cs": "5 Rb at 3.84 to 4.64 Å, 4 Bi (1 at 3.88, 1 at 3.89 and 2 at 3.94 Å), 4 Ag (2 at 3.92 and 2 at 4.26 Å) and 2 Cs at 4.30 Å", "Rb": "4 Ag (2 at 3.82 and 2 at 4.41 Å), 4 Bi (1 at 3.84, 1 at 3.92 and 2 at 3.95 Å), 5 Cs at 3.84 to 4.64 Å and 2 Rb at 4.31 Å", "Ag": "2 Bi at 2.77 Å (176° apart), 2 Ag at 3.37 Å, 4 Rb (2 at 3.82 and 2 at 4.41 Å) and 4 Cs (2 at 3.92 and 2 at 4.26 Å)", "Bi": "2 Ag at 2.77 Å (75° apart), 4 Rb (1 at 3.84, 1 at 3.92 and 2 at 3.95 Å) and 4 Cs (1 at 3.88, 1 at 3.89 and 2 at 3.94 Å)"}, "lowest_mixture_of_other_formulas": [{"formula": "Cs2AgBi", "space_group": "Cmcm", "share_of_atoms": 0.5, "formation_energy_eV_per_atom": -0.427, "structure_is_by_analogy": true}, {"formula": "Rb2AgBi", "space_group": "Cmcm", "share_of_atoms": 0.5, "formation_energy_eV_per_atom": -0.386, "structure_is_by_analogy": true}], "energy_above_that_mixture_meV_per_atom": 6}, "notes_on_the_results": {"notes": ["The crystal lies 10 meV per atom above another structure of this formula, one from OQMD in space group P2_1/m. That structure has a formation energy of −0.410 eV per atom and 40.3 Å³ per atom, and is listed with 8 atoms in its primitive cell. On its own mesh of k-points, that structure's gap is 1.2 eV in r²SCAN+rVV10.", "No moments survive from a start with parallel spins.", "The band gap is indirect, from a point near k = (0.29, 0, 0.25) to Γ. The least direct gap lies at Γ. Here k is in the reciprocal axes of the conventional cell."], "on_the_method": {"known_error": "On compounds with a large volume per atom in our tests, it missed measured formation enthalpies by 0.06 eV per atom and volumes by 1.7% on average. Its competing phases and elements may have used any of our builds. Put on one zero, their energies agreed within 0.13 meV per atom in nine of ten, but about one magnetic run in fifty ended in another state."}}, "run_times": {"relaxation_and_ground_state": ["The learned potential PET-MAD, first guess at the structure, which DFT may not use (8 atoms): 16 s on 4 vCPUs (AMD EPYC).", "Our DFT code, r²SCAN+rVV10 single point, 2 runs (8 atoms): 12 s (3×3×3 k-mesh) and 32 s (36 k-points, spin-polarised) on 4 vCPUs (Intel Xeon).", "Our DFT code, r²SCAN+rVV10 relaxation (8 atoms, 36 k-points, 6 steps): 43 s on 4 vCPUs (Intel Xeon).", "Our DFT code, r²SCAN+rVV10 relaxation (8 atoms, 144 k-points, 4 steps): 12 s on 16 vCPUs (Intel Xeon).", "Our DFT code, r²SCAN+rVV10 single point with band energies (8 atoms, 36 k-points, bands at 59 k-points): 13 s on 16 vCPUs (Intel Xeon).", "Our DFT code, r²SCAN+rVV10 single point with band energies, 2 runs (8 atoms, 36 k-points): 25 s (bands at 15 k-points) and 26 s (bands at 12 k-points) on 4 vCPUs (Intel Xeon).", "Our DFT code, r²SCAN+rVV10+SOC single point with band energies, 2 runs (8 atoms, 3×3×3 k-mesh): 21 s (bands at 11 k-points) and 23 s (with a search for the band edges over many further k-points) on 16 vCPUs (Intel Xeon).", "Together these used 29 vCPU-minutes."]}}